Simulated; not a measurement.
{"formula": "Y2ZrAg", "space_group": "P4/mmm", "property": "plasma frequency and Fermi velocity", "method": {"name": "r²SCAN", "program": "The DFT code and BoltzTraP2 26.3.1", "known_error": "In our tests on 28 metals, its plasma frequencies missed the measured ones by 13% in the median and were mostly too high, most of all in the magnets Fe and FeSn, at 1.7 and 2.6 times the measured."}, "notes": ["BoltzTraP2 interpolated the bands from 108 irreducible k-points. The sums over the Fermi surface are at 300 K, without spin–orbit coupling. The plasma frequency is Drude's, unscreened. All electrons are taken to have one mean free path λ, which isn't calculated. Correlations that make electrons heavier are left out.", "These are the figures of the magnetic order that is given, and can change much with that order."], "caution": "The crystal's structure or ground state is in some doubt; see the notes after the results.", "structure": {"cell": {"a": 3.455, "c": 8.599}, "sites": [["Y", "2g", 0, 0, 0.2687], ["Zr", "1c", 0.5, 0.5, 0], ["Ag", "1d", 0.5, 0.5, 0.5]], "relaxed_in": "r²SCAN", "starting_structure": "a calculated one from the Alexandria database"}, "values": {"plasma_frequency_eV": 3.37, "rms_fermi_velocity_1e5_m_per_s": 3.78, "resistivity_times_mean_free_path_1e-16_ohm_m2": 17.4, "lowest_plasma_frequency_eV": 3.26, "highest_plasma_frequency_eV": 3.42, "resistivity_times_mean_free_path_along_best_axis_1e-16_ohm_m2": 16.6, "resistivity_times_mean_free_path_along_worst_axis_1e-16_ohm_m2": 19.3}, "ground_state": {"method": "r²SCAN", "program": "dft", "energy_above_hull_meV_per_atom": 82, "magnetic_order": "antiferromagnetic"}, "notes_on_the_results": {"notes": ["The plasma frequency is 3.42 eV in the ab plane and 3.26 along c, with a root mean square of 3.37. On their own k-mesh, these sums have 0.78 states per eV and atom at the Fermi level.", "The resistivity times λ is 16.6 × 10⁻¹⁶ Ω m² in the ab plane and 19.3 along c, with a harmonic mean of 17.4.", "The remaining notes are on the crystal's structure and ground state.", "DFT often gives a metal weak moments that the real one lacks, so this one's may not be real."]}, "run_times": {"this_property": ["r²SCAN single point with band energies, 3 runs (8 atoms, 1,000 k-points, spin-polarised): from 21 s (bands at 50 k-points) to 47 s (bands at 320 k-points) on 16 vCPUs (AMD EPYC), summing to 90 s.", "BoltzTraP2, band interpolation and Boltzmann transport, 2 runs (8 atoms, 14 bands): 4 s (50 irreducible k-points) and 4 s (108 irreducible k-points) on 4 vCPUs (AMD EPYC).", "Together these used 25 vCPU-minutes."]}}